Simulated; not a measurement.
{"material": "amorphous Al₅₂B₄₈ oxynitride with 49% N", "family": "silicate glasses and oxynitrides", "design": {"base": "Al", "second": "B", "second_percent": 48, "third": null, "third_percent": 0, "fourth": null, "fourth_percent": 0, "nitrogen": 49}, "nominal_atomic_percent": {"Al": 23.58, "B": 21.77, "N": 26.78, "O": 27.87}, "method": "One cell of this glass, which learned potentials quenched from the melt and DFT then relaxed. One cell's values scatter about the glass's. Springs kept the hot anions from pairing. So fast a quench leaves more disorder than a real glass has, and the composition may really crystallise or unmix. VASP then calculated the cells in r²SCAN+rVV10 at one k-point, without spin. A cell counts as relaxed if no force is over 0.15 eV/Å. A learned potential proposes how the ions follow a strain or a field, and directions in which it slides are pinned. That can leave one cell's modulus a fifth too high. The moduli are Voigt's averages, an upper bound. Neighbours are counted within 1.32 times the cation's usual distance to its three nearest anions, and their means are over the cations. The mean bond length averages each kind of bond's median. The formation energy is from the elements' crystals and molecules, whose runs had their own cutoff and k-meshes, with no correction. The electrons' responses are plain r²SCAN's. The spectrum is of independent electrons on a finer mesh, with the empty bands raised by HSE06's shift. Tauc's line is fitted where α is 30,000 to 200,000 per cm, and no gap is given where it ends well below the cells' lowest transitions. The index is at 633 nm, from ε∞ in a finite field, with that spectrum's dispersion.", "check_against_measurements": {"summary": "Against measurements on dense films and bulk glasses of oxides and oxynitrides, this method's mean error, and its root-mean-square error in a change, were: density 1% low and 5% (45 cases); Young's modulus 18% low and 21% (29 cases); index 1% high and 3% (34 cases); dielectric constant κ 3% low and 37% (76 cases); Tauc gap 13% low and 23% (31 cases, and 1 with no value). Over amorphous materials of all sorts, they were 1% high and 2% for 50 bond lengths, and 1% high and 13% for 53 coordination numbers. No formation energy or thermal conductivity was compared.", "properties": {"density": {"bar": "met", "least_change_taken_as_resolved": "12%"}, "Young's modulus": {"bar": "missed, with an error in a change of 21% (23% among films), against a bar of 11% and 64% for predicting no change", "least_change_taken_as_resolved": "26%"}, "refractive index": {"bar": "missed, with an error in a change of 4.1% among films, against a bar of 3.5% and 19% for predicting no change", "least_change_taken_as_resolved": "7%"}, "dielectric constant κ": {"bar": "missed, with an error in a change of 37% (45% among films), against a bar of 15% and 90% for predicting no change", "least_change_taken_as_resolved": "45%"}, "Tauc gap": {"bar": "missed, with an error in a change of 23%, against a bar of 9% and 39% for predicting no change", "least_change_taken_as_resolved": "26%"}, "mean bond length": {"bar": "missed, with an error in a change of 2.7% among films, against a bar of 2% and 22% for predicting no change", "least_change_taken_as_resolved": "4%"}, "mean coordination number": {"bar": "missed, with an error in a change of 13% (15% among films), against a bar of 10% and 69% for predicting no change", "least_change_taken_as_resolved": "17%"}}}, "atoms_in_the_cell": {"Al": 22, "B": 22, "N": 26, "O": 27}, "density_g_per_cm3": 2.632, "youngs_modulus_gpa": 142.564, "mean_coordination": 3.705, "mean_bond_length_angstrom": 1.676, "formation_energy_ev_per_atom": -1.979, "bulk_modulus_gpa": 110.329, "shear_modulus_gpa": 55.488, "failures": [], "structure_from_the_learned_potential": {"cubic_cell_side_angstrom": 10.1, "positions_angstrom": {"Al": [[2.195, 1.764, 6.959], [2.751, 2.505, 1.72], [7.157, 1.968, 2.415], [4.84, 0.368, 1.62], [1.137, 3.794, 8.918], [5.054, 7.798, 5.054], [3.236, 5.868, 7.375], [6.744, 9.836, 9.618], [9.92, 8.933, 5.908], [3.065, 9.905, 4.22], [4.294, 3.683, 8.368], [5.795, 2.538, 5.281], [9.47, 6.247, 5.4], [7.948, 7.053, 7.978], [9.151, 1.845, 8.594], [1.811, 9.747, 1.082], [8.743, 0.913, 4.286], [9.775, 3.143, 6.305], [4.359, 4.786, 5.14], [7.072, 4.968, 3.728], [2.541, 6.81, 4.327], [0.609, 8.452, 3.275]], "B": [[6.214, 4.986, 6.652], [4.876, 7.854, 0.645], [9.083, 3.861, 3.518], [3.061, 8.004, 9.06], [6.03, 0.068, 4.167], [5.265, 2.796, 0.656], [9.103, 8.12, 0.465], [4.908, 1.248, 7.924], [1.458, 8.665, 8.235], [0.631, 4.239, 1.404], [5.132, 6.447, 2.707], [5.311, 7.852, 8.242], [0.235, 2.078, 0.648], [9.086, 0.226, 1.266], [0.674, 6.695, 1.77], [9.776, 5.85, 9.767], [0.729, 2.807, 3.531], [7.645, 8.849, 5.636], [1.581, 4.598, 5.843], [7.186, 1.701, 7.436], [2.817, 2.364, 4.741], [3.444, 8.088, 6.593]], "N": [[1.312, 3.141, 0.61], [4.402, 7.641, 9.375], [2.653, 5.513, 5.614], [4.81, 7.717, 6.903], [9.617, 2.618, 4.482], [4.813, 4.872, 7.089], [2.824, 1.047, 5.447], [0.357, 0.729, 1.044], [6.73, 1.339, 4.155], [1.994, 8.774, 9.594], [6.036, 1.608, 1.079], [0.432, 5.587, 0.913], [8.435, 7.689, 6.185], [0.255, 4.868, 6.17], [3.231, 8.369, 5.202], [6.307, 4.382, 5.272], [2.092, 2.433, 3.435], [10.069, 7.948, 1.61], [0.159, 3.782, 2.654], [2.514, 7.691, 7.681], [5.866, 1.784, 6.97], [4.453, 6.351, 3.987], [0.65, 2.309, 7.813], [6.463, 8.939, 4.799], [9.016, 7.06, 9.541], [8.382, 9.385, 0.436]], "O": [[3.198, 0.813, 1.176], [8.356, 10.042, 5.873], [2.02, 3.234, 5.843], [4.478, 7.033, 1.631], [9.116, 2.464, 0.114], [3.658, 2.003, 8.001], [1.575, 6.665, 2.831], [7.664, 0.853, 8.443], [8.486, 0.796, 2.419], [9.876, 4.879, 8.831], [2.698, 4.569, 8.52], [6.399, 6.028, 2.563], [7.763, 3.566, 2.865], [7.188, 5.592, 7.343], [2.154, 9.25, 2.815], [4.16, 3.037, 4.685], [0.605, 7.501, 4.904], [4.266, 3.294, 1.463], [4.772, 10.096, 3.425], [8.771, 5.261, 4.08], [6.628, 8.177, 8.536], [0.599, 9.32, 7.451], [10.07, 9.774, 4.278], [8.229, 2.58, 7.103], [5.158, 0.297, 8.813], [5.581, 9.009, 0.899], [5.488, 3.367, 9.549]]}}, "structure_relaxed_by_dft": {"cubic_cell_side_angstrom": 10.089, "positions_angstrom": {"Al": [[2.191, 1.775, 6.95], [2.764, 2.512, 1.723], [7.159, 1.96, 2.399], [4.835, 0.363, 1.613], [1.145, 3.798, 8.9], [5.044, 7.782, 5.049], [3.272, 5.878, 7.37], [6.727, 9.824, 9.604], [9.907, 8.924, 5.913], [3.066, 9.886, 4.218], [4.294, 3.689, 8.364], [5.792, 2.543, 5.258], [9.457, 6.237, 5.399], [7.942, 7.042, 7.977], [9.122, 1.86, 8.595], [1.818, 9.746, 1.089], [8.736, 0.908, 4.286], [9.771, 3.139, 6.297], [4.363, 4.791, 5.145], [7.074, 4.974, 3.701], [2.522, 6.799, 4.328], [0.608, 8.441, 3.28]], "B": [[6.228, 4.97, 6.648], [4.858, 7.834, 0.632], [9.075, 3.855, 3.505], [3.056, 7.982, 9.052], [6.028, 0.063, 4.162], [5.285, 2.786, 0.656], [9.087, 8.121, 0.463], [4.9, 1.239, 7.894], [1.45, 8.649, 8.246], [0.629, 4.238, 1.395], [5.11, 6.44, 2.698], [5.302, 7.831, 8.227], [0.246, 2.079, 0.663], [9.08, 0.224, 1.266], [0.657, 6.69, 1.774], [9.768, 5.851, 9.754], [0.73, 2.795, 3.522], [7.63, 8.844, 5.647], [1.581, 4.605, 5.854], [7.174, 1.697, 7.412], [2.816, 2.361, 4.738], [3.429, 8.078, 6.587]], "N": [[1.325, 3.146, 0.603], [4.395, 7.604, 9.356], [2.658, 5.513, 5.625], [4.792, 7.67, 6.892], [9.607, 2.611, 4.479], [4.827, 4.861, 7.08], [2.836, 1.044, 5.448], [0.362, 0.735, 1.063], [6.724, 1.337, 4.148], [2.002, 8.757, 9.603], [6.051, 1.584, 1.049], [0.414, 5.583, 0.92], [8.42, 7.684, 6.178], [0.252, 4.868, 6.174], [3.223, 8.355, 5.201], [6.312, 4.386, 5.253], [2.094, 2.436, 3.433], [10.04, 7.943, 1.618], [0.157, 3.769, 2.638], [2.496, 7.678, 7.672], [5.855, 1.781, 6.942], [4.439, 6.345, 3.978], [0.64, 2.303, 7.812], [6.45, 8.927, 4.8], [9.021, 7.066, 9.52], [8.375, 9.387, 0.423]], "O": [[3.2, 0.827, 1.163], [8.344, 10.044, 5.88], [1.998, 3.225, 5.838], [4.449, 7.026, 1.625], [9.104, 2.462, 0.13], [3.654, 2.015, 7.994], [1.57, 6.663, 2.834], [7.644, 0.86, 8.436], [8.472, 0.774, 2.429], [9.874, 4.876, 8.815], [2.7, 4.58, 8.502], [6.385, 6.029, 2.541], [7.749, 3.559, 2.851], [7.204, 5.576, 7.344], [2.154, 9.245, 2.815], [4.155, 3.048, 4.683], [0.609, 7.489, 4.915], [4.303, 3.273, 1.504], [4.768, 10.077, 3.41], [8.773, 5.264, 4.063], [6.619, 8.173, 8.521], [0.594, 9.312, 7.457], [10.056, 9.759, 4.284], [8.22, 2.591, 7.099], [5.139, 0.272, 8.771], [5.566, 8.994, 0.889], [5.485, 3.384, 9.546]]}}, "run_times": ["melt and quench on the learned potential PET-MAD-S 1.6 (with VASP's single points, to correct its pressure), 6 runs (97 atoms): 5,882 to 7,537 s each on 4 vCPUs (AMD EPYC).", "r²SCAN+rVV10 relaxation in VASP, 6 runs (97 atoms): 179 to 412 s each on 16 vCPUs (AMD EPYC, Intel Xeon).", "r²SCAN response to a field in VASP, 4 runs (97 atoms): 398 to 866 s each on 16 vCPUs (AMD EPYC, Intel Xeon).", "r²SCAN+rVV10 force constants in VASP, 4 runs (97 atoms): 290 to 599 s each on 16 vCPUs (AMD EPYC, Intel Xeon).", "r²SCAN+rVV10 elastic constants in VASP, 6 runs (97 atoms): 483 to 672 s each on 16 vCPUs (AMD EPYC, Intel Xeon).", "HSE06 levels in VASP, 4 runs (97 atoms): 75 to 105 s each on 16 vCPUs (AMD EPYC, Intel Xeon).", "r²SCAN optical spectrum in VASP, 4 runs (97 atoms): 196 to 360 s each on 16 vCPUs (AMD EPYC, Intel Xeon)."]}